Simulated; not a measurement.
{"formula": "Ti2Ni9Pd", "space_group": "P4/mmm", "property": "electric field gradients and quadrupole couplings", "method": {"name": "r²SCAN", "program": "our DFT code", "known_error": "In our tests on 74 crystals, none a known magnet or with a U, 83 quadrupole couplings lay typically 10% from the measured ones, but small ones can be far off, and in four salts with nearly degenerate d orbitals Fe's Mössbauer splittings were mostly 1.6 to 3 times too large."}, "notes": ["The gradients are for atoms at rest. Vzz is the tensor's principal value of largest size. A coupling is the size of eQVzz/h, for the isotope's tabulated quadrupole moment Q (Stone, IAEA, INDC(NDS)-0833, 2021). A site's number counts its element's sites in the structure's order.", "The gradient at Pd is what is left of large parts that cancel. In our repeats of gradients over 0.3 × 10²¹ V/m² that passed our other checks, our DFT code's and VASP's sizes differed by over a quarter at 3 of 36 sites of Pd and 12 of 55 of Pt.", "The gradient at Ni1, Ni2, Ni3 and Ni4 is less sure than the known error says. In our repeats of gradients over 0.3 × 10²¹ V/m² that passed our other checks, our DFT code's and VASP's sizes differed by over a quarter at 17 of 48 sites of Ni and 12 of 44 of Ir, against 4% of all others.", "The gradients are those of the magnetic state, whose order, uneven filling of the orbitals or slight distortion can give a site a gradient or an asymmetry that the structure's symmetry forbids. Where it makes a site's atoms differ, the largest is given. An NQR line leaves out the hyperfine field of that order, which would split it.", "The remaining notes are on the crystal's structure and ground state.", "r²SCAN can give a metal moments that are too large, or that the real one lacks, and can choose the wrong order."], "caution": "Some of these results are doubtful; see the notes after them.", "structure": {"cell": {"a": 3.583, "c": 10.754}, "sites": [["Ti", "2g", 0, 0, 0.3323], ["Ni", "1c", 0.5, 0.5, 0], ["Ni", "2e", 0, 0.5, 0.5], ["Ni", "2h", 0.5, 0.5, 0.3364], ["Ni", "4i", 0, 0.5, 0.1713], ["Pd", "1a", 0, 0, 0]], "relaxed_in": "r²SCAN", "starting_structure": "a calculated one from the Alexandria database"}, "values": {"sites": {"Ti": {"Vzz_1e21_V_per_m2": -0.02}, "Ni1": {"Vzz_1e21_V_per_m2": 2.72, "asymmetry": 0.0, "isotope": "61Ni", "quadrupole_coupling_size_MHz": 10.7, "highest_NQR_line_MHz": 5.33}, "Ni2": {"Vzz_1e21_V_per_m2": -2.79, "asymmetry": 0.45, "isotope": "61Ni", "quadrupole_coupling_size_MHz": 10.9, "highest_NQR_line_MHz": 5.65}, "Ni3": {"Vzz_1e21_V_per_m2": -3.1, "asymmetry": 0.0, "isotope": "61Ni", "quadrupole_coupling_size_MHz": 12.1, "highest_NQR_line_MHz": 6.07}, "Ni4": {"Vzz_1e21_V_per_m2": 0.55, "asymmetry": 0.2, "isotope": "61Ni", "quadrupole_coupling_size_MHz": 2.14, "highest_NQR_line_MHz": 1.08}, "Pd": {"Vzz_1e21_V_per_m2": -1.5, "asymmetry": 0.0, "isotope": "105Pd", "quadrupole_coupling_size_MHz": 23.9, "highest_NQR_line_MHz": 7.17}}}, "ground_state": {"method": "r²SCAN", "program": "our DFT code", "energy_above_hull_meV_per_atom": 69, "magnetic_order": "ferromagnetic", "kind_of_order_is_decided_in_this_method": false}, "notes_on_the_results": {"notes": ["At Ti, a coarser mesh of k-points changes the gradient by 52%.", "At Ni1, Ni2, Ni3, Ni4 and Pd, a coarser mesh of k-points may change the gradient by up to a quarter, or by 0.04 × 10²¹ V/m² where it is small.", "At Ti the asymmetry comes out as 0.00, with Vzz along c, and 49Ti's coupling and highest NQR line as 0.14 and 0.03 MHz. Only Vzz is given as a value, and it shows only that the gradient is near zero, since in a metal so small a one may be mostly the k-mesh's noise.", "The remaining notes are on the crystal's structure and ground state.", "The magnetic order is undecided, since the lowest states are too close to rank with confidence."]}, "run_times": {"this_property": ["Our DFT code, r²SCAN single point with electric field gradients, 2 runs (12 atoms, spin-polarised): 57 s (600 k-points) and 1.7 min (1,296 k-points) on 16 vCPUs (Intel Xeon)."]}}